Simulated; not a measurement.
{"series": "A molecule breaks one of a surface atom's bonds (the etchant: HF; the surface: α-cristobalite SiO₂(101) with 4.9 single silanols per nm²; the site: 1; the bond: to OCH₃; the atom's end groups: (OCH₃); the atom's bonds to the solid: 3)", "what_changes": "the proton's relay", "about": "These values are gathered from the members' own records, and the series may have further members that aren't given here. A pair of members is compared in the methods that have both. The methods disagree on it if two put it in opposite orders, each by more than any stated margin, and it's otherwise too close to tell if one is within that margin. Signs are counted likewise. A percentage is null where the mean size is within the margin. Agreement between methods doesn't show that they're right.", "quantities": [{"quantity": "the barrier from the lowest earlier minimum on the surface to the saddle, in eV", "methods_and_checks": ["Plane-wave PAW DFT on slabs in VASP 6.6.1, with no zero-point terms. A learned potential proposed the structures, r²SCAN+rVV10 converged them, and any other method is a single point on those. Where 17 saddles from the same search were set against experiments, mostly for small molecules on silicon and metals, r²SCAN+rVV10's energy from the gas was off by 0.38 eV on average (70% of their mean size), and too low in 16. Against seven measured activation energies of eliminations from silanes, halodisilanes and germanes in the gas, r²SCAN+rVV10 with zero-point terms was off by 0.18 eV on average (8%), and missed our mark on the changes between like reactions (0.28 eV off, or about 100% of their mean size). On those molecules ωB97M-V (7%) and CCSD(T) (5%) met our marks. The highest step of one atom's removal didn't predict the measured activation energies of eight whole etches of Si and SiO₂, and missed our mark. Three of those, all by halogens or their atoms, had a stage for which no path to a stable product was found, and the other five were off by 0.8 eV on average (about 80%). These checks, and any counts of repeated searches, are from calculations in our DFT code, another code. The quickest 26 of 28 steps that were searched afresh in both codes had the same sort of outcome, though in one a search found only a part of the path. Their r²SCAN+rVV10 barriers and other energies differed by a mean 0.018 eV (under 2%), and by at most 0.05 eV but for two reaction energies (0.13 and 0.28 eV), whose searches probably found different products. The other 2 weren't compared. RPBE has no dispersion term, so can put a state that dispersion binds, as it does a large adsorbed molecule, far too high. The methods' agreement is therefore also counted without it. A value “on a cluster” is a hybrid's on the slab, corrected to the named method on a cluster that is cut from it, and so isn't independent of that hybrid's."], "members": [{"member": "H₂O", "r²SCAN+rVV10": 1.15, "CCSD(T) on a cluster": 1.4, "HSE06-D3(BJ)": 1.37, "rev-vdW-DF2": 1.17, "RPBE": 1.63, "ωB97M-V on a cluster": 1.3}, {"member": "none", "r²SCAN+rVV10": 1.13, "CCSD(T) on a cluster": 1.29, "HSE06-D3(BJ)": 1.25, "rev-vdW-DF2": 1.13, "RPBE": 1.37, "ωB97M-V on a cluster": 1.17}], "agreement": {"margin": 0.03, "all methods but CCSD(T) on a cluster and RPBE and ωB97M-V on a cluster": {"on_each_member's_sign": {"agree": 2, "disagree": 0}, "on_each_pair's_order": {"agree": 0, "disagree": 0, "too_close_to_tell": 1}}, "all methods": {"on_each_member's_sign": {"agree": 2, "disagree": 0}, "on_each_pair's_order": {"agree": 0, "disagree": 0, "too_close_to_tell": 1}}, "HSE06-D3(BJ) against r²SCAN+rVV10": {"on_each_member's_sign": {"agree": 2, "disagree": 0}, "on_each_pair's_order": {"agree": 0, "disagree": 0, "too_close_to_tell": 1}, "mean_difference": 0.17, "mean_absolute_difference_as_percent_of_the_mean_size": 14.9, "mean_absolute_difference_in_changes_between_members_as_percent_of_their_mean_size": null}, "rev-vdW-DF2 against r²SCAN+rVV10": {"on_each_member's_sign": {"agree": 2, "disagree": 0}, "on_each_pair's_order": {"agree": 0, "disagree": 0, "too_close_to_tell": 1}, "mean_difference": 0.01, "mean_absolute_difference_as_percent_of_the_mean_size": 0.9, "mean_absolute_difference_in_changes_between_members_as_percent_of_their_mean_size": null}, "CCSD(T) on a cluster against r²SCAN+rVV10": {"on_each_member's_sign": {"agree": 2, "disagree": 0}, "on_each_pair's_order": {"agree": 0, "disagree": 0, "too_close_to_tell": 1}, "mean_difference": 0.205, "mean_absolute_difference_as_percent_of_the_mean_size": 18.0, "mean_absolute_difference_in_changes_between_members_as_percent_of_their_mean_size": null}, "RPBE against r²SCAN+rVV10": {"on_each_member's_sign": {"agree": 2, "disagree": 0}, "on_each_pair's_order": {"agree": 0, "disagree": 0, "too_close_to_tell": 1}, "mean_difference": 0.36, "mean_absolute_difference_as_percent_of_the_mean_size": 31.6, "mean_absolute_difference_in_changes_between_members_as_percent_of_their_mean_size": null}, "ωB97M-V on a cluster against r²SCAN+rVV10": {"on_each_member's_sign": {"agree": 2, "disagree": 0}, "on_each_pair's_order": {"agree": 0, "disagree": 0, "too_close_to_tell": 1}, "mean_difference": 0.095, "mean_absolute_difference_as_percent_of_the_mean_size": 8.3, "mean_absolute_difference_in_changes_between_members_as_percent_of_their_mean_size": null}}}, {"quantity": "the largest rise on the whole way from the reactants to the products, any desorption included, in eV", "methods_and_checks": ["Plane-wave PAW DFT on slabs in VASP 6.6.1, with no zero-point terms. A learned potential proposed the structures, r²SCAN+rVV10 converged them, and any other method is a single point on those. Where 17 saddles from the same search were set against experiments, mostly for small molecules on silicon and metals, r²SCAN+rVV10's energy from the gas was off by 0.38 eV on average (70% of their mean size), and too low in 16. Against seven measured activation energies of eliminations from silanes, halodisilanes and germanes in the gas, r²SCAN+rVV10 with zero-point terms was off by 0.18 eV on average (8%), and missed our mark on the changes between like reactions (0.28 eV off, or about 100% of their mean size). On those molecules ωB97M-V (7%) and CCSD(T) (5%) met our marks. The highest step of one atom's removal didn't predict the measured activation energies of eight whole etches of Si and SiO₂, and missed our mark. Three of those, all by halogens or their atoms, had a stage for which no path to a stable product was found, and the other five were off by 0.8 eV on average (about 80%). These checks, and any counts of repeated searches, are from calculations in our DFT code, another code. The quickest 26 of 28 steps that were searched afresh in both codes had the same sort of outcome, though in one a search found only a part of the path. Their r²SCAN+rVV10 barriers and other energies differed by a mean 0.018 eV (under 2%), and by at most 0.05 eV but for two reaction energies (0.13 and 0.28 eV), whose searches probably found different products. The other 2 weren't compared. RPBE has no dispersion term, so can put a state that dispersion binds, as it does a large adsorbed molecule, far too high. The methods' agreement is therefore also counted without it. A value “on a cluster” is a hybrid's on the slab, corrected to the named method on a cluster that is cut from it, and so isn't independent of that hybrid's."], "members": [{"member": "H₂O", "note": "It includes the relay's own desorption.", "r²SCAN+rVV10": 1.24, "CCSD(T) on a cluster": 1.4, "HSE06-D3(BJ)": 1.37, "rev-vdW-DF2": 1.2, "RPBE": 1.63, "ωB97M-V on a cluster": 1.3}, {"member": "none", "r²SCAN+rVV10": 1.13, "CCSD(T) on a cluster": 1.29, "HSE06-D3(BJ)": 1.25, "rev-vdW-DF2": 1.13, "RPBE": 1.37, "ωB97M-V on a cluster": 1.17}], "agreement": {"margin": 0.03, "all methods but CCSD(T) on a cluster and RPBE and ωB97M-V on a cluster": {"on_each_member's_sign": {"agree": 2, "disagree": 0}, "on_each_pair's_order": {"agree": 1, "disagree": 0}}, "all methods": {"on_each_member's_sign": {"agree": 2, "disagree": 0}, "on_each_pair's_order": {"agree": 1, "disagree": 0}}, "HSE06-D3(BJ) against r²SCAN+rVV10": {"on_each_member's_sign": {"agree": 2, "disagree": 0}, "on_each_pair's_order": {"agree": 1, "disagree": 0}, "mean_difference": 0.125, "mean_absolute_difference_as_percent_of_the_mean_size": 10.5, "mean_absolute_difference_in_changes_between_members_as_percent_of_their_mean_size": 9.1}, "rev-vdW-DF2 against r²SCAN+rVV10": {"on_each_member's_sign": {"agree": 2, "disagree": 0}, "on_each_pair's_order": {"agree": 1, "disagree": 0}, "mean_difference": -0.02, "mean_absolute_difference_as_percent_of_the_mean_size": 1.7, "mean_absolute_difference_in_changes_between_members_as_percent_of_their_mean_size": 36.4}, "CCSD(T) on a cluster against r²SCAN+rVV10": {"on_each_member's_sign": {"agree": 2, "disagree": 0}, "on_each_pair's_order": {"agree": 1, "disagree": 0}, "mean_difference": 0.16, "mean_absolute_difference_as_percent_of_the_mean_size": 13.5, "mean_absolute_difference_in_changes_between_members_as_percent_of_their_mean_size": 0.0}, "RPBE against r²SCAN+rVV10": {"on_each_member's_sign": {"agree": 2, "disagree": 0}, "on_each_pair's_order": {"agree": 1, "disagree": 0}, "mean_difference": 0.315, "mean_absolute_difference_as_percent_of_the_mean_size": 26.6, "mean_absolute_difference_in_changes_between_members_as_percent_of_their_mean_size": 136.4}, "ωB97M-V on a cluster against r²SCAN+rVV10": {"on_each_member's_sign": {"agree": 2, "disagree": 0}, "on_each_pair's_order": {"agree": 1, "disagree": 0}, "mean_difference": 0.05, "mean_absolute_difference_as_percent_of_the_mean_size": 4.2, "mean_absolute_difference_in_changes_between_members_as_percent_of_their_mean_size": 18.2}}}, {"quantity": "the saddle's energy from the gas, in eV", "methods_and_checks": ["Plane-wave PAW DFT on slabs in VASP 6.6.1, with no zero-point terms. A learned potential proposed the structures, r²SCAN+rVV10 converged them, and any other method is a single point on those. Where 17 saddles from the same search were set against experiments, mostly for small molecules on silicon and metals, r²SCAN+rVV10's energy from the gas was off by 0.38 eV on average (70% of their mean size), and too low in 16. Against seven measured activation energies of eliminations from silanes, halodisilanes and germanes in the gas, r²SCAN+rVV10 with zero-point terms was off by 0.18 eV on average (8%), and missed our mark on the changes between like reactions (0.28 eV off, or about 100% of their mean size). On those molecules ωB97M-V (7%) and CCSD(T) (5%) met our marks. The highest step of one atom's removal didn't predict the measured activation energies of eight whole etches of Si and SiO₂, and missed our mark. Three of those, all by halogens or their atoms, had a stage for which no path to a stable product was found, and the other five were off by 0.8 eV on average (about 80%). These checks, and any counts of repeated searches, are from calculations in our DFT code, another code. The quickest 26 of 28 steps that were searched afresh in both codes had the same sort of outcome, though in one a search found only a part of the path. Their r²SCAN+rVV10 barriers and other energies differed by a mean 0.018 eV (under 2%), and by at most 0.05 eV but for two reaction energies (0.13 and 0.28 eV), whose searches probably found different products. The other 2 weren't compared. RPBE has no dispersion term, so can put a state that dispersion binds, as it does a large adsorbed molecule, far too high. The methods' agreement is therefore also counted without it. A value “on a cluster” is a hybrid's on the slab, corrected to the named method on a cluster that is cut from it, and so isn't independent of that hybrid's."], "members": [{"member": "H₂O", "r²SCAN+rVV10": -0.27, "CCSD(T) on a cluster": 0.14, "HSE06-D3(BJ)": 0.0, "rev-vdW-DF2": -0.15, "RPBE": 0.77, "ωB97M-V on a cluster": -0.02}, {"member": "none", "r²SCAN+rVV10": 0.37, "CCSD(T) on a cluster": 0.63, "HSE06-D3(BJ)": 0.54, "rev-vdW-DF2": 0.44, "RPBE": 0.94, "ωB97M-V on a cluster": 0.48}], "agreement": {"margin": 0.03, "all methods but CCSD(T) on a cluster and RPBE and ωB97M-V on a cluster": {"on_each_member's_sign": {"agree": 1, "disagree": 0, "too_close_to_tell": 1}, "on_each_pair's_order": {"agree": 1, "disagree": 0}}, "all methods": {"on_each_member's_sign": {"agree": 1, "disagree": 1}, "on_each_pair's_order": {"agree": 1, "disagree": 0}}, "HSE06-D3(BJ) against r²SCAN+rVV10": {"on_each_member's_sign": {"agree": 1, "disagree": 0, "too_close_to_tell": 1}, "on_each_pair's_order": {"agree": 1, "disagree": 0}, "mean_difference": 0.22, "mean_absolute_difference_as_percent_of_the_mean_size": 68.8, "mean_absolute_difference_in_changes_between_members_as_percent_of_their_mean_size": 15.6}, "rev-vdW-DF2 against r²SCAN+rVV10": {"on_each_member's_sign": {"agree": 2, "disagree": 0}, "on_each_pair's_order": {"agree": 1, "disagree": 0}, "mean_difference": 0.095, "mean_absolute_difference_as_percent_of_the_mean_size": 29.7, "mean_absolute_difference_in_changes_between_members_as_percent_of_their_mean_size": 7.8}, "CCSD(T) on a cluster against r²SCAN+rVV10": {"on_each_member's_sign": {"agree": 1, "disagree": 1}, "on_each_pair's_order": {"agree": 1, "disagree": 0}, "mean_difference": 0.335, "mean_absolute_difference_as_percent_of_the_mean_size": 104.7, "mean_absolute_difference_in_changes_between_members_as_percent_of_their_mean_size": 23.4}, "RPBE against r²SCAN+rVV10": {"on_each_member's_sign": {"agree": 1, "disagree": 1}, "on_each_pair's_order": {"agree": 1, "disagree": 0}, "mean_difference": 0.805, "mean_absolute_difference_as_percent_of_the_mean_size": 251.6, "mean_absolute_difference_in_changes_between_members_as_percent_of_their_mean_size": 73.4}, "ωB97M-V on a cluster against r²SCAN+rVV10": {"on_each_member's_sign": {"agree": 1, "disagree": 0, "too_close_to_tell": 1}, "on_each_pair's_order": {"agree": 1, "disagree": 0}, "mean_difference": 0.18, "mean_absolute_difference_as_percent_of_the_mean_size": 56.2, "mean_absolute_difference_in_changes_between_members_as_percent_of_their_mean_size": 21.9}}}, {"quantity": "the adsorption energy, in eV", "methods_and_checks": ["Plane-wave PAW DFT on slabs in VASP 6.6.1, with no zero-point terms. A learned potential proposed the structures, r²SCAN+rVV10 converged them, and any other method is a single point on those. Where 17 saddles from the same search were set against experiments, mostly for small molecules on silicon and metals, r²SCAN+rVV10's energy from the gas was off by 0.38 eV on average (70% of their mean size), and too low in 16. Against seven measured activation energies of eliminations from silanes, halodisilanes and germanes in the gas, r²SCAN+rVV10 with zero-point terms was off by 0.18 eV on average (8%), and missed our mark on the changes between like reactions (0.28 eV off, or about 100% of their mean size). On those molecules ωB97M-V (7%) and CCSD(T) (5%) met our marks. The highest step of one atom's removal didn't predict the measured activation energies of eight whole etches of Si and SiO₂, and missed our mark. Three of those, all by halogens or their atoms, had a stage for which no path to a stable product was found, and the other five were off by 0.8 eV on average (about 80%). These checks, and any counts of repeated searches, are from calculations in our DFT code, another code. The quickest 26 of 28 steps that were searched afresh in both codes had the same sort of outcome, though in one a search found only a part of the path. Their r²SCAN+rVV10 barriers and other energies differed by a mean 0.018 eV (under 2%), and by at most 0.05 eV but for two reaction energies (0.13 and 0.28 eV), whose searches probably found different products. The other 2 weren't compared. RPBE has no dispersion term, so can put a state that dispersion binds, as it does a large adsorbed molecule, far too high. The methods' agreement is therefore also counted without it. A value “on a cluster” is a hybrid's on the slab, corrected to the named method on a cluster that is cut from it, and so isn't independent of that hybrid's."], "members": [{"member": "H₂O", "r²SCAN+rVV10": -1.42, "CCSD(T) on a cluster": -1.27, "HSE06-D3(BJ)": -1.37, "rev-vdW-DF2": -1.33, "RPBE": -0.86, "ωB97M-V on a cluster": -1.32}, {"member": "none", "r²SCAN+rVV10": -0.77, "CCSD(T) on a cluster": -0.66, "HSE06-D3(BJ)": -0.71, "rev-vdW-DF2": -0.69, "RPBE": -0.43, "ωB97M-V on a cluster": -0.68}], "agreement": {"margin": 0.03, "all methods but CCSD(T) on a cluster and RPBE and ωB97M-V on a cluster": {"on_each_member's_sign": {"agree": 2, "disagree": 0}, "on_each_pair's_order": {"agree": 1, "disagree": 0}}, "all methods": {"on_each_member's_sign": {"agree": 2, "disagree": 0}, "on_each_pair's_order": {"agree": 1, "disagree": 0}}, "HSE06-D3(BJ) against r²SCAN+rVV10": {"on_each_member's_sign": {"agree": 2, "disagree": 0}, "on_each_pair's_order": {"agree": 1, "disagree": 0}, "mean_difference": 0.055, "mean_absolute_difference_as_percent_of_the_mean_size": 5.0, "mean_absolute_difference_in_changes_between_members_as_percent_of_their_mean_size": 1.5}, "rev-vdW-DF2 against r²SCAN+rVV10": {"on_each_member's_sign": {"agree": 2, "disagree": 0}, "on_each_pair's_order": {"agree": 1, "disagree": 0}, "mean_difference": 0.085, "mean_absolute_difference_as_percent_of_the_mean_size": 7.8, "mean_absolute_difference_in_changes_between_members_as_percent_of_their_mean_size": 1.5}, "CCSD(T) on a cluster against r²SCAN+rVV10": {"on_each_member's_sign": {"agree": 2, "disagree": 0}, "on_each_pair's_order": {"agree": 1, "disagree": 0}, "mean_difference": 0.13, "mean_absolute_difference_as_percent_of_the_mean_size": 11.9, "mean_absolute_difference_in_changes_between_members_as_percent_of_their_mean_size": 6.2}, "RPBE against r²SCAN+rVV10": {"on_each_member's_sign": {"agree": 2, "disagree": 0}, "on_each_pair's_order": {"agree": 1, "disagree": 0}, "mean_difference": 0.45, "mean_absolute_difference_as_percent_of_the_mean_size": 41.1, "mean_absolute_difference_in_changes_between_members_as_percent_of_their_mean_size": 33.8}, "ωB97M-V on a cluster against r²SCAN+rVV10": {"on_each_member's_sign": {"agree": 2, "disagree": 0}, "on_each_pair's_order": {"agree": 1, "disagree": 0}, "mean_difference": 0.095, "mean_absolute_difference_as_percent_of_the_mean_size": 8.7, "mean_absolute_difference_in_changes_between_members_as_percent_of_their_mean_size": 1.5}}}, {"quantity": "the reaction energy, in eV", "methods_and_checks": ["Plane-wave PAW DFT on slabs in VASP 6.6.1, with no zero-point terms. A learned potential proposed the structures, r²SCAN+rVV10 converged them, and any other method is a single point on those. Where 17 saddles from the same search were set against experiments, mostly for small molecules on silicon and metals, r²SCAN+rVV10's energy from the gas was off by 0.38 eV on average (70% of their mean size), and too low in 16. Against seven measured activation energies of eliminations from silanes, halodisilanes and germanes in the gas, r²SCAN+rVV10 with zero-point terms was off by 0.18 eV on average (8%), and missed our mark on the changes between like reactions (0.28 eV off, or about 100% of their mean size). On those molecules ωB97M-V (7%) and CCSD(T) (5%) met our marks. The highest step of one atom's removal didn't predict the measured activation energies of eight whole etches of Si and SiO₂, and missed our mark. Three of those, all by halogens or their atoms, had a stage for which no path to a stable product was found, and the other five were off by 0.8 eV on average (about 80%). These checks, and any counts of repeated searches, are from calculations in our DFT code, another code. The quickest 26 of 28 steps that were searched afresh in both codes had the same sort of outcome, though in one a search found only a part of the path. Their r²SCAN+rVV10 barriers and other energies differed by a mean 0.018 eV (under 2%), and by at most 0.05 eV but for two reaction energies (0.13 and 0.28 eV), whose searches probably found different products. The other 2 weren't compared. RPBE has no dispersion term, so can put a state that dispersion binds, as it does a large adsorbed molecule, far too high. The methods' agreement is therefore also counted without it. A value “on a cluster” is a hybrid's on the slab, corrected to the named method on a cluster that is cut from it, and so isn't independent of that hybrid's. A relay comes back unchanged, so it can't change this energy. Any differences here only show which forms of the surface and the product each case's search found."], "members": [{"member": "H₂O", "note": "It's to the lowest product found. The path's own is -0.18 eV in r²SCAN+rVV10.", "r²SCAN+rVV10": -0.28, "HSE06-D3(BJ)": -0.25, "rev-vdW-DF2": -0.23, "RPBE": -0.52}, {"member": "none", "r²SCAN+rVV10": -0.28, "CCSD(T) on a cluster": -0.25, "HSE06-D3(BJ)": -0.25, "rev-vdW-DF2": -0.23, "RPBE": -0.52, "ωB97M-V on a cluster": -0.25}], "agreement": {"margin": 0.03, "all methods but RPBE and CCSD(T) on a cluster and ωB97M-V on a cluster": {"on_each_member's_sign": {"agree": 2, "disagree": 0}, "on_each_pair's_order": {"agree": 0, "disagree": 0, "too_close_to_tell": 1}}, "all methods": {"on_each_member's_sign": {"agree": 2, "disagree": 0}, "on_each_pair's_order": {"agree": 0, "disagree": 0, "too_close_to_tell": 1}}, "HSE06-D3(BJ) against r²SCAN+rVV10": {"on_each_member's_sign": {"agree": 2, "disagree": 0}, "on_each_pair's_order": {"agree": 0, "disagree": 0, "too_close_to_tell": 1}, "mean_difference": 0.03, "mean_absolute_difference_as_percent_of_the_mean_size": 10.7, "mean_absolute_difference_in_changes_between_members_as_percent_of_their_mean_size": null}, "rev-vdW-DF2 against r²SCAN+rVV10": {"on_each_member's_sign": {"agree": 2, "disagree": 0}, "on_each_pair's_order": {"agree": 0, "disagree": 0, "too_close_to_tell": 1}, "mean_difference": 0.05, "mean_absolute_difference_as_percent_of_the_mean_size": 17.9, "mean_absolute_difference_in_changes_between_members_as_percent_of_their_mean_size": null}, "RPBE against r²SCAN+rVV10": {"on_each_member's_sign": {"agree": 2, "disagree": 0}, "on_each_pair's_order": {"agree": 0, "disagree": 0, "too_close_to_tell": 1}, "mean_difference": -0.24, "mean_absolute_difference_as_percent_of_the_mean_size": 85.7, "mean_absolute_difference_in_changes_between_members_as_percent_of_their_mean_size": null}}}]}